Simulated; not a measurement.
{"formula": "Ba2ScMoO6", "space_group": "P4_2/mnm", "property": "refractive index and optical absorption", "method": {"name": "r²SCAN+U by independent particles, moved to HSE06's gap, without excitons, local fields, phonons or spin–orbit coupling", "program": "dft", "known_error": "We have no test on magnets, and in our tests on 54 other crystals with direct gaps over 1.2 eV, it missed the refractive index measured below the gap by 3% on average."}, "notes": ["In a magnet one shift for all transitions is crude, and those within an ion's own shell, which colour many such crystals, are missing.", "The onsets share the error of HSE06's gap. In our one test on a magnet of a 4d or 5d metal HSE06's gap was about 2 eV wider than the measured one, and in 44 magnetic insulators of 3d metals it missed by 0.7 eV on average.", "The remaining notes are on the crystal's structure and ground state.", "The gap in r²SCAN+U may be too narrow, but a U on Mo or W can also open a gap in a crystal that is really a metal.", "r²SCAN+U can choose the wrong magnetic order, or give one to a crystal that really has none.", "A U can give moments to a compound with one d electron that really has none, as it does the metal SrVO₃, and VO₂, whose ions really pair."], "caution": "Some of these results are doubtful; see the notes after them.", "values": {"refractive_index_at_long_wavelengths": 2.35, "electronic_permittivity": 5.5, "refractive_index_at_589_nm": 1.66, "refractive_index_at_589_nm_by_polarisation": {"across c": 1.85, "along c": 1.28}, "abbe_number": null, "onset_of_direct_absorption_at_1_per_μm_eV": 1.77, "onset_above_band_gap_eV": 0.72, "onset_of_direct_absorption_at_10_per_μm_eV": 1.83, "direct_absorption_at_589_nm_per_μm": 7.8, "efficiency_of_an_ideal_solar_cell_0.5_μm_thick_by_direct_absorption_percent": 10.9}, "structure": {"cell": {"a": 5.781, "c": 8.243}, "sites": [["Ba", "4d", 0, 0.5, 0.25], ["Sc", "2a", 0, 0, 0], ["Mo", "2b", 0, 0, 0.5], ["O", "4e", 0, 0, 0.2551], ["O", "4f", 0.254, 0.254, 0], ["O", "4g", 0.2651, 0.7349, 0]], "relaxed_in": "r²SCAN+U (U = 2.7 eV on Mo)", "starting_structure": "a guess, made by putting other elements into a known structure and scaling its cell"}, "ground_state": {"method": "r²SCAN+U", "program": "dft", "energy_above_hull_meV_per_atom": 0, "magnetic_order": "ferromagnetic"}, "notes_on_the_results": {"notes": ["Every transition is moved up by 0.38 eV, which makes the least direct gap 1.09 eV, as in HSE06. The band gap in HSE06 is 1.05 eV, and without phonons nothing is absorbed between the two. The calculated cell is nearly 2 copies of a smaller one, whose bands it folds together, so the least direct gap here may be an indirect gap of that smaller cell.", "The transition across r²SCAN+U's least direct gap, at Z in this cell's folded zone, is weak: its Kane energy 2|p|²/m is 0.02 eV, as a mean over polarisations (0.03 across c and 0.00 along c). Several states lie at each end, and the Kane energy is summed over those at one end. The first transition at that point whose mean Kane energy is 1 eV or more lies 2.22 eV higher.", "Direct absorption that is under 1 per μm, but can still matter in a thick piece, begins at the least direct gap of 1.09 eV.", "The polarisations' onsets lie close together: their spread, from where one reaches 1 per μm to where all do, is 0.07 eV.", "Up to 8 eV, the mean ε₂, smoothed by 0.1 eV, has peaks of 5.1 at 1.9 eV, 5.1 at 4.5 eV and 4.3 at 7.0 eV.", "Light of 589 nm lies above the direct gap, so the index there is the real part of a complex one, which we haven't tested and which can change fast with the wavelength. The mean index doesn't rise from 656 nm to 486, where it is 3.19 and 2.21, so it has no Abbe number.", "Sunlight (AM1.5G) offers 45.9 mA/cm² above the band gap of 1.05 eV, of which a film 500 nm thick on a mirror, with no reflection at its front, absorbs 16.2. With only the radiative loss of a perfect absorber with that gap, a film's efficiency would be 10.9%.", "HSE06 can hold up moments and open a false gap in a compound of a 4d or 5d metal that is really a metal, as many ruthenates and molybdates are.", "The remaining notes are on the crystal's structure and ground state.", "The crystal's structure is within 0.1 Å of space group Fm-3m.", "The crystal's relaxation began in space group P2_1/c with 20 atoms in the primitive cell, and ended within 0.03 Å of the higher symmetry of space group P4_2/mnm."]}, "run_times": {"this_property": ["HSE06 single point with band energies, 2 runs (20 atoms, 24 k-points, bands at 4 k-points, spin-polarised): 39 to 42 s each on 16 vCPUs (AMD EPYC).", "PBEsol+U single point, 2 runs (20 atoms, 8 k-points, spin-polarised): 9 to 10 s each on 4 vCPUs (AMD EPYC).", "PBEsol+U search for the lowest filling of the orbitals (20 atoms, 8 k-points, spin-polarised, light settings): 2.5 min on 4 vCPUs (AMD EPYC).", "r²SCAN+U single point with independent-particle optics (20 atoms, 192 k-points, 182 bands, k·p interpolation between the k-points, spin-polarised): 99 s on 16 vCPUs (AMD EPYC).", "r²SCAN+U single point with independent-particle optics (20 atoms, 192 k-points, 1 k-point for the optics, 66 empty bands, spin-polarised): 59 s on 16 vCPUs (AMD EPYC).", "Together these used 75 vCPU-minutes."]}}